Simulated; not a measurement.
{"series": "Binding of L, with a charge of 0, to give Ru(II) with 1 × L, at a net charge of +2", "what_changes": "the ligand L", "about": "These values are gathered from the members' own records, and the series may have further members that aren't given here. A pair of members is compared in the methods that have both. The methods disagree on it if two put it in opposite orders, each by more than any stated margin, and it's otherwise too close to tell if one is within that margin. Signs are counted likewise. A percentage is null where the mean size is within the margin. Agreement between methods doesn't show that they're right.", "quantities": [{"quantity": "log₁₀ K of binding, with 12 outer waters", "methods_and_checks": ["Single points in def2-TZVPD and SMD water, with any CCSD(T) in a local approximation (DLPNO) and near its basis limit, on B3LYP-D4's structures and vibrations of the lowest forms that a learned potential proposed, at 25 °C. Any CCSD(T) has ωB97M-V's outer waters. All methods share their arrangements, which scatter by about 6 kJ/mol a solute, so small differences between members may be chance. Against 553 binding constants that were measured, or follow from measured constants, ωB97M-V's values with 12 outer waters were 2.5 powers of ten off on average (50% of their mean size), with a mean error of +1.8. The other methods' average misses were: PBE0-D3(BJ) 3.3, r²SCAN-D4 2.9, CCSD(T) 2.5 (on 131). Between like-charged cases that differ only in the ion or the ligand, the 2741 changes were off by 67% of their measured mean size, and 92% of the 1754 of a power of ten or more had the right sign. Within one oxidation state, the 2708 changes were off by 67% of their measured mean size, and 92% of the 1736 of a power of ten or more had the right sign. The check of ωB97M-V, whose marks were 2 powers of ten, 50% and 85%, was missed."], "members": [{"member": "1,2,4-triazole, as C₂H₃N₃", "note": "[Ru(H₂O)₆]²⁺ + C₂H₃N₃ ⇌ [Ru(C₂H₃N₃)(H₂O)₅]²⁺ + H₂O. Its record lists a doubt.", "ωB97M-V": 7.6, "PBE0-D3(BJ)": 9.1, "r²SCAN-D4": 10.7, "CCSD(T)": 8.6}, {"member": "ammonia, as NH₃", "note": "[Ru(H₂O)₆]²⁺ + NH₃ ⇌ [Ru(NH₃)(H₂O)₅]²⁺ + H₂O. Its record lists a doubt.", "ωB97M-V": 9.1, "PBE0-D3(BJ)": 10.3, "r²SCAN-D4": 9.8, "CCSD(T)": 9.7}, {"member": "benzotriazole, as C₆H₅N₃", "note": "[Ru(H₂O)₆]²⁺ + C₆H₅N₃ ⇌ [Ru(C₆H₅N₃)(H₂O)₅]²⁺ + H₂O. Its record lists a doubt.", "ωB97M-V": 7.7, "PBE0-D3(BJ)": 10.8, "r²SCAN-D4": 12.7}, {"member": "ethanolamine, as C₂H₇NO", "note": "[Ru(H₂O)₆]²⁺ + C₂H₇NO ⇌ [Ru(C₂H₇NO)(H₂O)₄]²⁺ + 2 H₂O. Its record lists a doubt.", "ωB97M-V": 10.1, "PBE0-D3(BJ)": 11.0, "r²SCAN-D4": 10.7, "CCSD(T)": 11.5}, {"member": "ethylenediamine, as C₂H₈N₂", "note": "[Ru(H₂O)₆]²⁺ + C₂H₈N₂ ⇌ [Ru(C₂H₈N₂)(H₂O)₄]²⁺ + 2 H₂O. Its record lists a doubt.", "ωB97M-V": 18.8, "PBE0-D3(BJ)": 21.0, "r²SCAN-D4": 19.6, "CCSD(T)": 20.7}, {"member": "hydroxylamine, as NH₂OH", "note": "[Ru(H₂O)₆]²⁺ + NH₂OH ⇌ [Ru(NH₂OH)(H₂O)₅]²⁺ + H₂O. Its record lists a doubt.", "ωB97M-V": 9.4, "PBE0-D3(BJ)": 10.9, "r²SCAN-D4": 12.0, "CCSD(T)": 10.2}, {"member": "imidazole, as C₃H₄N₂", "note": "[Ru(H₂O)₆]²⁺ + C₃H₄N₂ ⇌ [Ru(C₃H₄N₂)(H₂O)₅]²⁺ + H₂O. Its record lists a doubt.", "ωB97M-V": 9.8, "PBE0-D3(BJ)": 10.9, "r²SCAN-D4": 11.1, "CCSD(T)": 10.7}, {"member": "pyrazole, as C₃H₄N₂", "note": "[Ru(H₂O)₆]²⁺ + C₃H₄N₂ ⇌ [Ru(C₃H₄N₂)(H₂O)₅]²⁺ + H₂O. Its record lists a doubt.", "ωB97M-V": 8.9, "PBE0-D3(BJ)": 9.9, "r²SCAN-D4": 11.5, "CCSD(T)": 9.7}], "agreement": {"margin": 0.5, "all methods": {"on_each_member's_sign": {"agree": 8, "disagree": 0}, "on_each_pair's_order": {"agree": 11, "disagree": 8, "too_close_to_tell": 9}}, "PBE0-D3(BJ) against ωB97M-V": {"on_each_member's_sign": {"agree": 8, "disagree": 0}, "on_each_pair's_order": {"agree": 16, "disagree": 1, "too_close_to_tell": 11}, "mean_difference": 1.56, "mean_absolute_difference_as_percent_of_the_mean_size": 15.4, "mean_absolute_difference_in_changes_between_members_as_percent_of_their_mean_size": 24.5}, "r²SCAN-D4 against ωB97M-V": {"on_each_member's_sign": {"agree": 8, "disagree": 0}, "on_each_pair's_order": {"agree": 11, "disagree": 8, "too_close_to_tell": 9}, "mean_difference": 2.09, "mean_absolute_difference_as_percent_of_the_mean_size": 20.5, "mean_absolute_difference_in_changes_between_members_as_percent_of_their_mean_size": 53.0}, "CCSD(T) against ωB97M-V": {"on_each_member's_sign": {"agree": 7, "disagree": 0}, "on_each_pair's_order": {"agree": 16, "disagree": 0, "too_close_to_tell": 5}, "mean_difference": 1.06, "mean_absolute_difference_as_percent_of_the_mean_size": 10.0, "mean_absolute_difference_in_changes_between_members_as_percent_of_their_mean_size": 14.4}}}, {"quantity": "log₁₀ K of binding, with no outer waters", "methods_and_checks": ["Single points in def2-TZVPD and SMD water, with any CCSD(T) in a local approximation (DLPNO) and near its basis limit, on B3LYP-D4's structures and vibrations of the lowest forms that a learned potential proposed, at 25 °C. Each species' form was chosen by ωB97M-V, allowing for outer waters, and so needn't be its lowest without them, or in another method. Against 553 binding constants that were measured, or follow from measured constants, ωB97M-V's values with no outer waters were 9.3 powers of ten off on average (185% of their mean size), with a mean error of +9.3. The other methods' average misses were: PBE0-D3(BJ) 10.0, r²SCAN-D4 10.1, LC-ωPBE-D3(BJ) 10.4, CCSD(T) 9.1 (on 188). Between like-charged cases that differ only in the ion or the ligand, the 2741 changes were off by 121% of their measured mean size, and 93% of the 1754 of a power of ten or more had the right sign. Within one oxidation state, the 2708 changes were off by 120% of their measured mean size, and 93% of the 1736 of a power of ten or more had the right sign. The check of ωB97M-V, whose marks were 2 powers of ten, 50% and 85%, was missed."], "members": [{"member": "1,2,4-triazole, as C₂H₃N₃", "note": "[Ru(H₂O)₆]²⁺ + C₂H₃N₃ ⇌ [Ru(C₂H₃N₃)(H₂O)₅]²⁺ + H₂O. Its record lists a doubt.", "ωB97M-V": 7.1, "PBE0-D3(BJ)": 9.7, "r²SCAN-D4": 10.6, "LC-ωPBE-D3(BJ)": 8.7, "CCSD(T)": 8.1}, {"member": "ammonia, as NH₃", "note": "[Ru(H₂O)₆]²⁺ + NH₃ ⇌ [Ru(NH₃)(H₂O)₅]²⁺ + H₂O. Its record lists a doubt.", "ωB97M-V": 9.7, "PBE0-D3(BJ)": 11.1, "r²SCAN-D4": 10.7, "LC-ωPBE-D3(BJ)": 10.8, "CCSD(T)": 10.3}, {"member": "benzotriazole, as C₆H₅N₃", "note": "[Ru(H₂O)₆]²⁺ + C₆H₅N₃ ⇌ [Ru(C₆H₅N₃)(H₂O)₅]²⁺ + H₂O. Its record lists a doubt.", "ωB97M-V": 6.7, "PBE0-D3(BJ)": 9.8, "r²SCAN-D4": 11.7, "LC-ωPBE-D3(BJ)": 8.4}, {"member": "ethanolamine, as C₂H₇NO", "note": "[Ru(H₂O)₆]²⁺ + C₂H₇NO ⇌ [Ru(C₂H₇NO)(H₂O)₄]²⁺ + 2 H₂O. Its record lists a doubt.", "ωB97M-V": 12.2, "PBE0-D3(BJ)": 13.6, "r²SCAN-D4": 13.3, "LC-ωPBE-D3(BJ)": 13.9, "CCSD(T)": 13.6}, {"member": "ethylenediamine, as C₂H₈N₂", "note": "[Ru(H₂O)₆]²⁺ + C₂H₈N₂ ⇌ [Ru(C₂H₈N₂)(H₂O)₄]²⁺ + 2 H₂O. Its record lists a doubt.", "ωB97M-V": 22.3, "PBE0-D3(BJ)": 25.1, "r²SCAN-D4": 24.4, "LC-ωPBE-D3(BJ)": 25.0, "CCSD(T)": 24.2}, {"member": "hydroxylamine, as NH₂OH", "note": "[Ru(H₂O)₆]²⁺ + NH₂OH ⇌ [Ru(NH₂OH)(H₂O)₅]²⁺ + H₂O. Its record lists a doubt.", "ωB97M-V": 9.1, "PBE0-D3(BJ)": 11.1, "r²SCAN-D4": 11.9, "LC-ωPBE-D3(BJ)": 10.0, "CCSD(T)": 10.0}, {"member": "imidazole, as C₃H₄N₂", "note": "[Ru(H₂O)₆]²⁺ + C₃H₄N₂ ⇌ [Ru(C₃H₄N₂)(H₂O)₅]²⁺ + H₂O. Its record lists a doubt.", "ωB97M-V": 9.2, "PBE0-D3(BJ)": 11.2, "r²SCAN-D4": 11.5, "LC-ωPBE-D3(BJ)": 10.8, "CCSD(T)": 10.2}, {"member": "pyrazole, as C₃H₄N₂", "note": "[Ru(H₂O)₆]²⁺ + C₃H₄N₂ ⇌ [Ru(C₃H₄N₂)(H₂O)₅]²⁺ + H₂O. Its record lists a doubt.", "ωB97M-V": 8.0, "PBE0-D3(BJ)": 10.4, "r²SCAN-D4": 11.0, "LC-ωPBE-D3(BJ)": 9.7, "CCSD(T)": 8.9}], "agreement": {"margin": 0.5, "all methods": {"on_each_member's_sign": {"agree": 8, "disagree": 0}, "on_each_pair's_order": {"agree": 15, "disagree": 3, "too_close_to_tell": 10}}, "PBE0-D3(BJ) against ωB97M-V": {"on_each_member's_sign": {"agree": 8, "disagree": 0}, "on_each_pair's_order": {"agree": 24, "disagree": 0, "too_close_to_tell": 4}, "mean_difference": 2.21, "mean_absolute_difference_as_percent_of_the_mean_size": 21.0, "mean_absolute_difference_in_changes_between_members_as_percent_of_their_mean_size": 15.1}, "r²SCAN-D4 against ωB97M-V": {"on_each_member's_sign": {"agree": 8, "disagree": 0}, "on_each_pair's_order": {"agree": 16, "disagree": 3, "too_close_to_tell": 9}, "mean_difference": 2.6, "mean_absolute_difference_as_percent_of_the_mean_size": 24.7, "mean_absolute_difference_in_changes_between_members_as_percent_of_their_mean_size": 30.9}, "LC-ωPBE-D3(BJ) against ωB97M-V": {"on_each_member's_sign": {"agree": 8, "disagree": 0}, "on_each_pair's_order": {"agree": 24, "disagree": 0, "too_close_to_tell": 4}, "mean_difference": 1.63, "mean_absolute_difference_as_percent_of_the_mean_size": 15.4, "mean_absolute_difference_in_changes_between_members_as_percent_of_their_mean_size": 11.4}, "CCSD(T) against ωB97M-V": {"on_each_member's_sign": {"agree": 7, "disagree": 0}, "on_each_pair's_order": {"agree": 18, "disagree": 0, "too_close_to_tell": 3}, "mean_difference": 1.1, "mean_absolute_difference_as_percent_of_the_mean_size": 9.9, "mean_absolute_difference_in_changes_between_members_as_percent_of_their_mean_size": 9.2}}}, {"quantity": "the product's shortest bond from the centre to that ligand, in Å", "methods_and_checks": ["B3LYP-D4 in C-PCM water, with no outer waters. Each species' form was chosen by ωB97M-V, allowing for outer waters, and so needn't be its lowest without them, or in another method."], "members": [{"member": "1,2,4-triazole, as C₂H₃N₃", "note": "In [Ru(C₂H₃N₃)(H₂O)₅]²⁺.", "B3LYP-D4": 2.018}, {"member": "ammonia, as NH₃", "note": "In [Ru(NH₃)(H₂O)₅]²⁺.", "B3LYP-D4": 2.099}, {"member": "benzotriazole, as C₆H₅N₃", "note": "In [Ru(C₆H₅N₃)(H₂O)₅]²⁺.", "B3LYP-D4": 2.004}, {"member": "ethanolamine, as C₂H₇NO", "note": "In [Ru(C₂H₇NO)(H₂O)₄]²⁺.", "B3LYP-D4": 2.092}, {"member": "ethylenediamine, as C₂H₈N₂", "note": "In [Ru(C₂H₈N₂)(H₂O)₄]²⁺.", "B3LYP-D4": 2.095}, {"member": "hydroxylamine, as NH₂OH", "note": "In [Ru(NH₂OH)(H₂O)₅]²⁺.", "B3LYP-D4": 2.054}, {"member": "imidazole, as C₃H₄N₂", "note": "In [Ru(C₃H₄N₂)(H₂O)₅]²⁺.", "B3LYP-D4": 2.039}, {"member": "pyrazole, as C₃H₄N₂", "note": "In [Ru(C₃H₄N₂)(H₂O)₅]²⁺.", "B3LYP-D4": 2.029}]}]}